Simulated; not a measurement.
{"formula": "HoBiI6", "space_group": "C2", "property": "effective masses", "method": {"name": "r²SCAN+rVV10 without spin–orbit coupling or phonons, as the bare bands' conductivity masses, averaged over each edge's carriers at 300 K", "program": "Our DFT code and BoltzTraP2 26.3.1", "known_error": "Without spin–orbit coupling, masses in compounds of Tl, Pb, Bi, Po or At can be far off, and in our tests on two lead chalcogenides were about four times the measured ones or more."}, "notes": ["The layers lie in the ab plane.", "A carrier's mass is the harmonic mean over directions.", "The distance to the next band is the least at one k-point, among the states within 0.1 eV of the edge.", "Spin–orbit coupling on its heavy atoms can change the masses markedly.", "Real 4f levels, which are left out, can lie within the gap, and then take the place of a band edge.", "Coordinates of k are in the reciprocal axes of the conventional cell.", "The remaining notes are on the crystal's structure and ground state.", "Ho is calculated as trivalent, with its 4f electrons held in the core, so their moment and levels are left out. Its PAW file is pslibrary's, regenerated with an added f projector that was set by agreement with VASP.", "Without spin–orbit coupling, the gap in r²SCAN+rVV10 of a compound of Pb, Bi or Po can be far wider than the real one, as it is in PbTe and Bi₂Te₃.", "With spin–orbit coupling a gap in r²SCAN+rVV10 is usually too narrow, so it needn't be nearer the real one than the gap without.", "The ground state's values with spin–orbit coupling are our DFT code's without it, plus the changes that VASP finds in r²SCAN, since our DFT code can't add it with our PAW files that hold 4f electrons in the core."], "caution": "The crystal's structure or ground state is in some doubt; see the notes after the results.", "structure": {"cell": {"a": 7.518, "b": 13.02, "c": 7.403, "beta": 109.6}, "sites": [["Ho", "2a", 0, 0, 0], ["Bi", "2a", 0, 0.6667, 0], ["I", "4c", 0.2432, 0.8373, 0.2554], ["I", "4c", 0.2428, 0.0005, 0.7491], ["I", "4c", 0.2468, 0.162, 0.2521]], "relaxed_in": "r²SCAN+rVV10", "starting_structure": "a calculated one from the Open Quantum Materials Database"}, "values": {"electron_mass_mₑ": 1.2, "electron_masses_by_direction_mₑ": {"at 4° from [101]": 0.58, "along b": 2.8, "at 3° from [10−1]": 3.1}, "electron_mass_within_layers_mₑ": 1.9, "electron_density_of_states_mass_mₑ": 2.5, "effective_density_of_conduction_states_at_300_K_per_cm3": 9.9e+19, "conduction_bottom_at": "zone-boundary point k = (0.5, 0.5, −0.5)", "distance_to_the_next_conduction_band_eV": 0.16, "hole_mass_mₑ": 1.5, "hole_masses_by_direction_mₑ": {"normal to the bc plane": 1.1, "along c": 1.7, "along b": 2.2}, "hole_mass_within_layers_mₑ": 1.5, "hole_density_of_states_mass_mₑ": 4.2, "effective_density_of_valence_states_at_300_K_per_cm3": 2.1e+20, "valence_top_at": "near k = (0.18, 0.3, 0.18)", "distance_to_the_next_valence_band_eV": 0.02}, "ground_state": {"method": "r²SCAN+rVV10", "program": "our DFT code", "energy_above_hull_meV_per_atom": 3, "magnetic_order_without_4f_moments": "none"}, "notes_on_the_results": {"notes": ["The remaining notes are on the crystal's structure and ground state.", "The ground state's band edges weren't searched for again with spin–orbit coupling, so its gap with that may be too wide."]}, "run_times": {"this_property": ["Our DFT code, r²SCAN+rVV10 single point with band energies, 5 runs (8 atoms, 3×3×3 k-mesh): from 16 s (bands at 55 k-points) to 45 s (bands at 320 k-points) on 16 vCPUs (Intel Xeon), summing to 2.3 min.", "Our DFT code, r²SCAN+rVV10 single point with band energies (8 atoms, 3×3×3 k-mesh, bands at 1 k-point): 6 s on 4 vCPUs (AMD EPYC).", "BoltzTraP2, band interpolation and Boltzmann transport (8 atoms, 8 bands, 573 irreducible k-points): 10 s on 4 vCPUs (AMD EPYC).", "Together these used 38 vCPU-minutes."]}}